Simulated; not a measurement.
{"material": "LuPdIn", "structure_type": "space group P-62m", "space_group": "P-62m (189)", "method": "Plane-wave PAW DFT, on a perfect, fully ordered crystal. r²SCAN, PBEsol and RPBE each relaxed it at 0 K within its space group, and searched its primitive cell for a lower electronic or magnetic state. Each keeps its own lattice. The main method is r²SCAN, whose lattice and moments any further method takes, with no such search. Spin–orbit coupling is left out unless it's named. The linearised Boltzmann equation was solved with harmonic phonons and their couplings from density-functional perturbation theory. It leaves out thermal expansion, anharmonicity, defects, and scattering by other electrons or by spins. A mean resistivity is that of the mean conductivity. A mean free path is the Fermi surface's ρλ over the resistivity, unless it's weighted by the current.", "lab_check": "This method missed its lab check. At room temperature the main method differed from the measured phonon-limited resistivities of 10 compounds by a factor of 1.6 on average (7 too low). Studies of one compound can differ by 70%. It differed from 16 less certain values, most of which include defects' resistance, by a factor of 1.9 on average (15 too low).", "conventional_cell_by_method": {"r²SCAN": {"a_A": 7.66, "c_A": 3.6787}, "PBEsol": {"a_A": 7.5929, "c_A": 3.6571}, "RPBE": {"a_A": 7.782, "c_A": 3.7774}}, "primitive_cell_in_r²SCAN": {"vectors_A": [[7.66, 0.0, 0.0], [-3.83, 6.6337, 0.0], [0.0, 0.0, 3.6787]], "fractional_sites": [["Lu", 0.4046, 0.0, 0.0], ["Lu", 0.0, 0.4046, 0.0], ["Lu", 0.5954, 0.5954, 0.0], ["Pd", 0.0, 0.0, 0.0], ["Pd", 0.3333, 0.6667, 0.5], ["Pd", 0.6667, 0.3333, 0.5], ["In", 0.7355, 0.0, 0.5], ["In", 0.0, 0.7355, 0.5], ["In", 0.2645, 0.2645, 0.5]]}, "doubts": ["Some of these results are doubtful; see the notes after them."], "by_method": {"r²SCAN": {"resistivity_uohm_cm": {"295 K": {"along a": 55.8, "along c": 25.4, "mean": 39.9}, "373 K": {"along a": 69.5, "along c": 32.0, "mean": 50.0}, "673 K": {"along a": 117.0, "along c": 55.1, "mean": 85.3}}, "at_295_K": {"mean_free_path_nm": {"along a": 4.02, "along c": 3.59}, "current_weighted_mean_free_path_nm": {"along a": 5.3, "along c": 4.21}}, "on_the_0_K_Fermi_surface": {"electron_phonon_coupling": 0.589, "transport_coupling": {"along a": 0.557, "along c": 0.729}, "log_mean_phonon_meV": 8.9, "squared_plasma_energy_eV2": {"along a": 10.8, "along c": 29.7}}}, "PBEsol": {"resistivity_uohm_cm": {"295 K": {"along a": 57.4, "along c": 24.2, "mean": 39.4}, "373 K": {"along a": 72.0, "along c": 30.6, "mean": 49.6}, "673 K": {"along a": 121.0, "along c": 53.6, "mean": 85.2}}, "at_295_K": {"mean_free_path_nm": {"along a": 3.82, "along c": 3.71}, "current_weighted_mean_free_path_nm": {"along a": 4.92, "along c": 4.38}}, "on_the_0_K_Fermi_surface": {"electron_phonon_coupling": 0.5, "transport_coupling": {"along a": 0.493, "along c": 0.606}, "log_mean_phonon_meV": 9.01, "squared_plasma_energy_eV2": {"along a": 10.0, "along c": 28.1}}}, "RPBE": {"resistivity_uohm_cm": {"295 K": {"along a": 56.5, "along c": 25.7, "mean": 40.4}, "373 K": {"along a": 70.6, "along c": 32.2, "mean": 50.6}, "673 K": {"along a": 117.0, "along c": 56.3, "mean": 86.0}}, "at_295_K": {"mean_free_path_nm": {"along a": 3.81, "along c": 3.79}, "current_weighted_mean_free_path_nm": {"along a": 4.95, "along c": 4.47}}, "on_the_0_K_Fermi_surface": {"electron_phonon_coupling": 0.532, "transport_coupling": {"along a": 0.522, "along c": 0.596}, "log_mean_phonon_meV": 8.53, "squared_plasma_energy_eV2": {"along a": 10.2, "along c": 25.6}}}, "r²SCAN with spin–orbit coupling": {"resistivity_uohm_cm": {"295 K": {"along a": 57.2, "along c": 26.4, "mean": 41.2}, "373 K": {"along a": 71.4, "along c": 32.9, "mean": 51.4}, "673 K": {"along a": 121.0, "along c": 57.1, "mean": 88.1}}, "at_295_K": {"mean_free_path_nm": {"along a": 4.09, "along c": 3.53}, "current_weighted_mean_free_path_nm": {"along a": 5.38, "along c": 4.16}}, "on_the_0_K_Fermi_surface": {"electron_phonon_coupling": 0.585, "transport_coupling": {"along a": 0.558, "along c": 0.735}, "log_mean_phonon_meV": 8.96, "squared_plasma_energy_eV2": {"along a": 10.4, "along c": 28.6}}}}, "mean_resistivity_at_295_K": {"range_across_methods_as_percent_of_their_mean": 4.5, "over_copper's_in_the_same_functional": {"r²SCAN": 24.1, "PBEsol": 24.3, "RPBE": 21.6, "r²SCAN with spin–orbit coupling": 24.8}}, "convergence_in_r²SCAN_at_295_K": {"meshes": {"electrons": [8, 8, 16], "phonons": [2, 2, 4], "scattering": [8, 8, 16]}, "compared_with": "only a scattering mesh of half the divisions", "largest_change_of_the_resistivity_along_an_axis_percent": -0.7}, "notes_on_the_results": {"doubts": ["In r²SCAN the program warned that its phonons hadn't converged with their meshes."]}, "run_times": ["r²SCAN relaxation of the crystal, with a search for lower electronic states, in the DFT code (9 atoms): 222 s on 32 vCPUs (AMD EPYC 9755).", "PBEsol relaxation of the crystal, with a search for lower electronic states, in the DFT code (9 atoms): 98 s on 32 vCPUs (Intel Xeon).", "RPBE relaxation of the crystal, with a search for lower electronic states, in the DFT code (9 atoms): 148 s on 32 vCPUs (Intel Xeon).", "r²SCAN phonons and phonon-limited resistivity, in the DFT code, 2 runs (9 atoms): 4,442 to 5,158 s each on 32 vCPUs (Intel Xeon).", "PBEsol phonons and phonon-limited resistivity, in the DFT code (9 atoms): 121 s on one H100.", "RPBE phonons and phonon-limited resistivity, in the DFT code, 2 runs (9 atoms): 2,291 to 2,630 s each on 32 vCPUs (AMD EPYC 9755).", "r²SCAN with spin–orbit coupling phonons and phonon-limited resistivity, in the DFT code, 2 runs (9 atoms): 18,900 to 19,751 s each on 32 vCPUs (Intel Xeon).", "PBEsol phonons and phonon-limited resistivity, in the DFT code (9 atoms): 1,527 s on 32 vCPUs (Intel Xeon)."]}